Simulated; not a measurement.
{"formula": "PtGaTaO6", "space_group": "P4_2nm", "property": "effective masses", "method": {"name": "r²SCAN without spin–orbit coupling or phonons, as the bare bands' conductivity masses, averaged over each edge's carriers at 300 K", "program": "The DFT code and BoltzTraP2 26.3.1"}, "notes": ["A carrier's mass is the harmonic mean over directions.", "The distance to the next band is the least at one k-point, among the states within 0.1 eV of the edge.", "Spin–orbit coupling on its heavy atoms can change the masses markedly.", "Values are capped at 50 mₑ. A heavier mass is only rough, and the interpolation's noise can make it far too light.", "The remaining notes are on the crystal's structure and ground state.", "In our tests on compounds of Rh, Ir, Pd, Pt or Au with oxygen or a halogen, the gap in r²SCAN was typically 30 to 50% narrower than HSE06's, which may itself be too wide."], "caution": "Some of these results are doubtful; see the notes after them.", "structure": {"cell": {"a": 4.619, "c": 9.177}, "sites": [["Pt", "2a", 0, 0, 0], ["Ga", "2a", 0, 0, 0.3332], ["Ta", "2a", 0, 0, 0.6669], ["O", "4c", 0.1928, 0.1928, 0.169], ["O", "4c", 0.1939, 0.1939, 0.5015], ["O", "4c", 0.1982, 0.1982, 0.829]], "relaxed_in": "r²SCAN", "starting_structure": "a calculated one from the Alexandria database"}, "values": {"electron_mass_mₑ": 0.63, "electron_masses_by_direction_mₑ": {"in the ab plane": 0.52, "along c": 1.1}, "electron_density_of_states_mass_mₑ": 0.64, "effective_density_of_conduction_states_at_300_K_per_cm3": 1.3e+19, "conduction_bottom_at": "Γ", "distance_to_the_next_conduction_band_eV": 0.58, "hole_mass_mₑ": 3.5, "hole_masses_by_direction_mₑ": {"in the ab plane": 2.3, "along c": "over 50"}, "hole_density_of_states_mass_mₑ": 8.2, "effective_density_of_valence_states_at_300_K_per_cm3": 5.9e+20, "valence_top_at": "M", "distance_to_the_next_valence_band_eV": 0.0}, "ground_state": {"method": "r²SCAN", "program": "dft", "energy_above_hull_meV_per_atom": 27, "magnetic_order": "none"}, "notes_on_the_results": {"notes": ["Holes, whose edge lies at M: 2.34 mₑ in the ab plane and 84 along c, with a harmonic mean of 3.47. Their density-of-states mass, with all bands and valleys, is 8.18 mₑ. Two bands meet at the edge.", "The gap of these bands, 1.52 eV, is well under HSE06's with spin–orbit coupling, 2.85, so their edges may be other states than the real ones, or have other shapes."], "on_the_method": {"known_error": "We have no test on bands as narrow as its holes', whose masses depend strongly on the functional, and whose real carriers often hop as small polarons."}}, "run_times": {"this_property": ["r²SCAN single point with band energies, 3 runs (18 atoms, 75 k-points): from 13 s (bands at 11 k-points) to 21 s (bands at 40 k-points) on 4 vCPUs (AMD EPYC), summing to 48 s.", "r²SCAN single point with band energies, 4 runs (18 atoms, 75 k-points): from 19 s (bands at 186 k-points) to 30 s (bands at 320 k-points) on 16 vCPUs (AMD EPYC), summing to 92 s.", "BoltzTraP2, band interpolation and Boltzmann transport (18 atoms, 5 bands, 384 irreducible k-points): 16 s on 4 vCPUs (AMD EPYC).", "Together these used 29 vCPU-minutes."]}}